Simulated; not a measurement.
{"formula": "Na2AsS2", "space_group": "C2/m", "property": "relaxed structure and formation energy", "method": {"name": "r²SCAN", "program": "dft", "known_error": "On compounds other than oxides and halides in our tests, it missed measured formation enthalpies by 0.06 eV per atom and volumes by 1.6% on average. Its competing phases and elements may have used any of our builds. Put on one zero, their energies agreed within 0.13 meV per atom in nine of ten, but about one magnetic run in fifty ended in another state."}, "notes": ["A learned potential took the relaxation's first steps, and DFT finished it. No distortion of lower symmetry was looked for, except any that an order of spins or orbitals brings, so the crystal may be unstable against one.", "The hull is built from a list of measured and predicted phases of these elements, in the same method. Most of those were relaxed by a learned potential and then loosely by DFT, which in a few left the potential's cell as it was.", "A label such as Na1 counts that element's sites, in the structure's order.", "Our list of phases has no other structure of this formula, so none was compared."], "caution": "Some of these results are doubtful; see the notes after them.", "structure": {"cell": {"a": 14.156, "b": 5.371, "c": 6.613, "beta": 106.86}, "sites": [["Na", "4i", 0.0438, 0, 0.3025], ["Na", "4i", 0.3419, 0, 0.1126], ["As", "4i", 0.2599, 0, 0.5383], ["S", "4i", 0.1607, 0, 0.7529], ["S", "4i", 0.4113, 0, 0.7593]], "relaxed_in": "r²SCAN", "before_relaxation": {"source": "a calculated one from the Alexandria database", "space_group": "C2/m", "cell": {"a": 14.411, "b": 5.359, "c": 6.781, "beta": 107.42}, "sites": [["Na", "4i", 0.0422, 0, 0.3048], ["Na", "4i", 0.34, 0, 0.1062], ["As", "4i", 0.2601, 0, 0.538], ["S", "4i", 0.161, 0, 0.748], ["S", "4i", 0.4105, 0, 0.7631]]}}, "values": {"formation_energy_eV_per_atom": -0.874, "energy_above_hull_meV_per_atom": 76, "cohesive_energy_eV_per_atom": 3.06, "band_gap_eV": 0.0, "states_at_fermi_level_per_eV_per_atom": 0.05, "unenhanced_sommerfeld_coefficient_mJ_per_K2_per_mol_of_atoms": 0.13, "density_g_per_cm3": 2.55, "volume_Å3_per_atom": 24.06, "magnetic_order": "none", "dimensions_of_bonding": 3, "is_polar": false, "nearest_neighbours_Å": {"As–S": 2.22, "Na–S": 2.78}, "neighbours": {"Na1": "4 S (1 at 2.81, 2 at 2.82 and 1 at 2.96 Å) and 1 As at 3.00 Å", "Na2": "5 S (4 at 2.78 to 2.95 and 1 at 3.35 Å) and 1 As at 3.34 Å [1 more As at 3.63 Å]", "As": "2 S at 2.22 and 2.27 Å (104° apart), 2 As at 2.73 Å and 2 Na at 3.00 and 3.34 Å", "S1": "1 As at 2.27 Å and 5 Na at 2.81 to 2.96 Å", "S2": "1 As at 2.22 Å and 4 Na (1 at 2.78, 2 at 2.82 and 1 at 3.35 Å)"}, "shortest_distances_of_other_pairs_Å": {"Na–Na": 3.2}, "lowest_mixture_of_other_formulas": [{"formula": "Na3AsS3", "space_group": "P2_13", "share_of_atoms": 0.933, "formation_energy_eV_per_atom": -1.018, "structure_is_from": "the Materials Project"}, {"formula": "As", "share_of_atoms": 0.067}], "energy_above_that_mixture_meV_per_atom": 76}, "notes_on_the_results": {"notes": ["The states at the Fermi level are averaged over about 0.1 eV. Its bands overlap so little that this average may be what gives it most of them, so they and the Sommerfeld coefficient are only rough.", "Through its 4 S, Na1 shares edges with 3 Na, and corners with 8 Na (Na–S–Na 105 to 156°). Through its 5 S, Na2 shares edges with 5 Na, and corners with 8 Na (Na–S–Na 105 to 156°). That count leaves out As.", "The formation energy is relative to bcc Na, black As (not its usual form) and orthorhombic S₈.", "The relaxed crystal is itself among the listed phases, one from Alexandria.", "No moments survive from a start with parallel spins.", "It has no gap, as the valence and conduction bands overlap, by at least 0.08 eV.", "Its bands, in r²SCAN, touch or overlap only slightly, and that functional can close a real gap."]}, "run_times": {"relaxation_and_ground_state": ["The learned potential PET-MAD, first guess at the structure, which DFT may not use (10 atoms): 29 s on 4 vCPUs (Intel Xeon).", "r²SCAN single point, 2 runs (10 atoms): 14 s (128 k-points, light settings) and 22 s (48 k-points, spin-polarised) on 4 vCPUs (Intel Xeon).", "r²SCAN single point, 2 runs (10 atoms): 6 s (128 k-points, spin-polarised, light settings) and 9 s (420 k-points) on 16 vCPUs (Intel Xeon).", "r²SCAN relaxation (10 atoms, 200 k-points, 7 steps): 19 s on 16 vCPUs (Intel Xeon).", "r²SCAN single point with band energies, 2 runs (10 atoms, 200 k-points): 3 s (bands at 30 k-points) and 16 s (bands at 258 k-points) on 16 vCPUs.", "r²SCAN single point with band energies (10 atoms, 200 k-points, bands at 15 k-points): 22 s on 4 vCPUs (Intel Xeon).", "Together these used 20 vCPU-minutes."]}}